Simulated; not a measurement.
{"formula": "BiCuS2", "space_group": "Pnma", "property": "Seebeck coefficient against doping and temperature", "of": {"carriers": "holes"}, "method": {"name": "Boltzmann equation at a constant relaxation time, on r²SCAN's bands with spin–orbit coupling and without rVV10", "program": "The DFT code and BoltzTraP2 26.3.1", "known_error": "In our tests on 18 doped crystals with gaps under 1 eV in r²SCAN, it missed 76 measured coefficients by 24 μV/K in the median, and nine in ten by under 100. Our checks add no k-points between the lines that a note describes, so a value can occasionally be off by several times what they show, above all where many bands cross near an edge, as in a supercell."}, "notes": ["The undoped values hang on the gap, and the coefficient above all on the assumption that electrons and holes have the same relaxation time. At 300 K they hold only for a perfect crystal, since a real one's defects can outnumber so few carriers.", "Each mass is that of one parabolic band with as many holes and the same conductivity or Seebeck coefficient. Those are of the holes alone, and count the undoped crystal's own among them.", "The values without an axis are for grains of all orientations side by side.", "While one sign of carrier conducts, the coefficient depends on how the relaxation time changes with energy, and not on its length. The second set of values has scattering in proportion to the density of states, which in doped crystals missed measurements by more, nearly always falling short, and sometimes had the wrong sign.", "Doping only moves the Fermi level in the static crystal's bands, which is crude at 10²¹ per cm³. Phonon drag and polarons are left out, and whether the crystal can be so doped or so heated isn't calculated.", "The remaining notes are on the crystal's structure and ground state.", "r²SCAN+rVV10 puts Cu's and Ag's filled d levels too high, so such a compound's gap is typically 0.6 to 1.1 eV too narrow, and can close.", "With spin–orbit coupling a gap in r²SCAN+rVV10 is usually too narrow, so it needn't be nearer the real one than the gap without."], "caution": "Some of these results are doubtful; see the notes after them.", "values": {"net_doping_per_cm3": [1e+18, 1e+19, 1e+20, 1e+21], "seebeck_coefficient_microvolt_per_K": {"300 K": [644, 446, 251, 95], "600 K": [-65, 491, 345, 166], "900 K": [-168, -47, 345, 207]}, "seebeck_coefficient_with_scattering_by_density_of_states_microvolt_per_K": {"300 K": [614, 416, 219, 61], "600 K": [-261, 393, 294, 117], "900 K": [-230, -152, 266, 158]}, "seebeck_coefficient_by_axis_microvolt_per_K": {"a": {"300 K": [633, 434, 239, 79], "600 K": [-202, 452, 325, 149], "900 K": [-289, -192, 296, 190]}, "b": {"300 K": [655, 457, 262, 110], "600 K": [187, 533, 363, 180], "900 K": [49, 173, 388, 220]}, "c": {"300 K": [650, 452, 256, 95], "600 K": [-149, 475, 343, 162], "900 K": [-175, -67, 332, 197]}}, "conductivity_over_relaxation_time_1e18_per_ohm_m_s": {"300 K": [0.011, 0.11, 1.1, 11], "600 K": [0.044, 0.12, 1.1, 12], "900 K": [0.56, 0.53, 1.2, 11]}, "conductivity_over_relaxation_time_by_axis_1e18_per_ohm_m_s": {"a": {"300 K": [0.015, 0.15, 1.5, 13], "600 K": [0.066, 0.15, 1.4, 13], "900 K": [0.9, 0.79, 1.4, 12]}, "b": {"300 K": [0.013, 0.13, 1.3, 15], "600 K": [0.043, 0.16, 1.5, 17], "900 K": [0.51, 0.54, 1.7, 18]}, "c": {"300 K": [0.0047, 0.047, 0.48, 4.9], "600 K": [0.023, 0.053, 0.5, 5.1], "900 K": [0.27, 0.25, 0.53, 4.9]}}, "undoped_seebeck_coefficient_microvolt_per_K": {"300 K": -589, "600 K": -290, "900 K": -180}, "undoped_seebeck_coefficient_with_scattering_by_density_of_states_microvolt_per_K": {"300 K": -870, "600 K": -383, "900 K": -237}, "undoped_seebeck_coefficient_by_axis_microvolt_per_K": {"a": {"300 K": -639, "600 K": -397, "900 K": -298}, "b": {"300 K": -397, "600 K": -57, "900 K": 34}, "c": {"300 K": -744, "600 K": -345, "900 K": -186}}, "undoped_conductivity_over_relaxation_time_1e18_per_ohm_m_s": {"300 K": 7.4e-05, "600 K": 0.049, "900 K": 0.56}, "undoped_conductivity_over_relaxation_time_by_axis_1e18_per_ohm_m_s": {"a": {"300 K": 0.00011, "600 K": 0.078, "900 K": 0.91}, "b": {"300 K": 6.5e-05, "600 K": 0.042, "900 K": 0.51}, "c": {"300 K": 4.6e-05, "600 K": 0.027, "900 K": 0.27}}, "undoped_carriers_of_each_sign_per_cm3": {"300 K": 1500000000000000.0, "600 K": 1.2e+18, "900 K": 1.6e+19}, "fermi_level_below_the_valence_band_top_eV": {"300 K": [-0.13, -0.07, -0.01, 0.1], "600 K": [-0.29, -0.2, -0.07, 0.08], "900 K": [-0.3, -0.28, -0.16, 0.05]}, "conductivity_mass_in_electron_masses": {"300 K": [2.6, 2.6, 2.6, 2.5], "600 K": [2.5, 2.5, 2.5, 2.4], "900 K": [2.5, 2.5, 2.5, 2.5]}, "seebeck_mass_in_electron_masses": {"300 K": [3.2, 3.2, 3.2, 3.4], "600 K": [3.4, 3.4, 3.4, 3.5], "900 K": [3.4, 3.4, 3.4, 3.4]}, "highest_power_factor_over_relaxation_time_1e10_W_per_m_K2_s": {"300 K": 10, "600 K": 32, "900 K": 49}, "doping_at_that_power_factor_per_cm3": {"300 K": 1e+21, "600 K": 1e+21, "900 K": 1e+21}, "seebeck_coefficient_at_that_power_factor_microvolt_per_K": {"300 K": 95, "600 K": 166, "900 K": 207}, "with_a_coefficient_of_at_least_100_microvolt_per_K": {"highest_power_factor_over_relaxation_time_1e10_W_per_m_K2_s": {"300 K": 10}, "doping_at_that_power_factor_per_cm3": {"300 K": 9e+20}, "seebeck_coefficient_at_that_power_factor_microvolt_per_K": {"300 K": 100}}, "gap_of_these_bands_eV": 0.56}, "structure": {"cell": {"a": 6.18, "b": 3.891, "c": 14.362}, "sites": [["Bi", "4c", 0.2323, 0.25, 0.0623], ["Cu", "4c", 0.2443, 0.25, 0.8285], ["S", "4c", 0.1389, 0.25, 0.4011], ["S", "4c", 0.377, 0.25, 0.6804]], "relaxed_in": "r²SCAN+rVV10", "starting_structure": "a measured one from the Crystallography Open Database"}, "ground_state": {"method": "r²SCAN+rVV10", "program": "dft", "energy_above_hull_meV_per_atom": 0, "magnetic_order": "none"}, "notes_on_the_results": {"notes": ["The undoped crystal's own electrons and holes change the coefficient by 10 μV/K or more up to 10¹⁹ per cm³ at 600 K and up to 10²⁰ at 900 K, and the second set's often at heavier doping and lower temperature too. Those values, of which some even have their sign reversed, hang on the gap, and on giving electrons and holes the same relaxation time. r²SCAN usually makes a gap too narrow.", "The bands have a gap of 0.56 eV, against a gap of 0.74 eV without spin–orbit coupling.", "The sums count the calculated bands' states within 1.2 eV of the band edges, with BoltzTraP2's limit on the Fermi function's argument (fd._FD_XMAX) set to 60. For the second set, our script finds the mean squared velocity at each energy in bins of 0.005 meV, on up to eight randomly shifted k-meshes.", "BoltzTraP2 interpolated the bands from 1,062 k-points that symmetry leaves distinct, and misses further points near the edges by about 2 meV. The crystal's lattice planes lie up to 14.4 Å apart, so each k-point near a band edge was put on a line of 16 across the zone, at right angles to those planes. As a check, the sums were repeated with lines of half as many, and with a Fourier series that is smoother from one line to the next, each time with other random shifts. That changes the given tables of Seebeck coefficients and conductivities by 4% or less, with a coefficient's size taken as at least 86 μV/K and at most 500.", "The highest power factor is sought among the dopings of 10¹⁷ to 10²¹ per cm³ that give the coefficient the carriers' own sign, and leave the Fermi level within 0.5 eV of the gap. At 300, 600 and 900 K it is still rising at one of those limits. At 300 K its coefficient is under 100 μV/K in size, so the carriers' own conduction of heat would leave a poor thermoelectric."]}, "run_times": {"this_property": ["r²SCAN single point, 2 runs (16 atoms): 7 s (24 k-points) and 14 s (112 k-points) on 4 vCPUs (AMD EPYC).", "r²SCAN single point with band energies, 2 runs (16 atoms, 80 k-points): 9 s (bands at 52 k-points) and 12 s (bands at 103 k-points) on 16 vCPUs (AMD EPYC).", "r²SCAN single point with band energies (16 atoms, 80 k-points, bands at 22 k-points): 16 s on 4 vCPUs (AMD EPYC).", "r²SCAN+SOC single point with band energies, 7 runs (16 atoms, 48 k-points): from 36 s (bands at 32 k-points) to 3.5 min (bands at 196 k-points) on 16 vCPUs, summing to 15 min.", "BoltzTraP2, band interpolation and Boltzmann transport, 3 runs (16 atoms, 17 bands): from 9 s (559 irreducible k-points) to 23 s (1,062 irreducible k-points) on 4 vCPUs (Intel Xeon), summing to 54 s.", "Together these used 4.3 vCPU-hours."]}}